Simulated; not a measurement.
{"formula": "KAgLaCl5", "space_group": "C2/c", "property": "spin–orbit splittings at the band edges", "method": {"name": "r²SCAN with spin–orbit coupling", "program": "dft", "known_error": "In our tests on 11 semiconductors with no atom heavier than tellurium, r²SCAN's split-off energies were typically 5% under the measured ones (in Carrier and Wei, arXiv:cond-mat/0403409), while its gaps are usually too narrow, and its spin splittings have had only one test against measurement (Sakano et al., arXiv:1205.3005)."}, "notes": ["The bands, and so the gap, were made self-consistent with spin–orbit coupling, with no atom moved.", "The crystal has an inversion, which with time reversal keeps every level twofold, so no band's spins are split.", "Coordinates of k are in the reciprocal axes of the conventional cell.", "The remaining notes are on the crystal's structure and ground state.", "r²SCAN+rVV10 puts Cu's and Ag's filled d levels too high, so such a compound's gap is typically 1 to 2 eV too narrow, and can close."], "structure": {"cell": {"a": 8.555, "b": 12.234, "c": 9.788, "beta": 106.93}, "sites": [["K", "4e", 0, 0.3735, 0.25], ["Ag", "4e", 0, 0.6697, 0.25], ["La", "4a", 0, 0, 0], ["Cl", "4e", 0, 0.1121, 0.25], ["Cl", "8f", 0.1421, 0.1899, 0.6299], ["Cl", "8f", 0.1785, 0.4318, 0.9685]], "relaxed_in": "r²SCAN+rVV10", "starting_structure": "a calculated one from the Alexandria database"}, "values": {"r²SCAN_gap_without_the_coupling_eV": 4.04, "r²SCAN_gap_with_the_coupling_eV": 3.93, "valence_top_at": "Γ", "conduction_bottom_at": "zone-boundary point k = (0.5, 0.5, 0)", "valence_spin_splitting_meV": 0, "valence_spin_splitting_coefficient_α_eV_Å": 0, "conduction_spin_splitting_meV": 0, "conduction_spin_splitting_coefficient_α_eV_Å": 0}, "ground_state": {"method": "r²SCAN+rVV10", "program": "dft", "energy_above_hull_meV_per_atom": 115, "magnetic_order": "none"}, "notes_on_the_results": {"notes": ["Without the coupling, neither edge is a threefold level that lies clear of the other bands, so no split-off energy is given."]}, "run_times": {"this_property": ["r²SCAN single point (16 atoms, 3×3×3 k-mesh): 10 s on 4 vCPUs (Intel Xeon).", "r²SCAN single point (16 atoms, 96 k-points): 17 s on 16 vCPUs (Intel Xeon).", "r²SCAN single point with band energies (16 atoms, 3×3×3 k-mesh, bands at 55 k-points): 17 s on 16 vCPUs (Intel Xeon).", "r²SCAN single point with band energies (16 atoms, 3×3×3 k-mesh, bands at 18 k-points): 18 s on 4 vCPUs (Intel Xeon).", "r²SCAN+SOC single point with band energies (16 atoms, 3×3×3 k-mesh, with a search for the band edges over many further k-points): 29 s on 16 vCPUs (Intel Xeon).", "Together these used 19 vCPU-minutes."]}}